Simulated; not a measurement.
{"formula": "SrAg3Rh4O12", "space_group": "Im-3", "property": "a calculation that gave no result", "of": {"calculation": "magnetocrystalline anisotropy", "settings": {"functional": "r2SCAN", "self-consistent": false}}, "method": {"name": "magnetocrystalline anisotropy, for the crystal as relaxed in r²SCAN", "program": "dft"}, "notes": ["The remaining notes are on the crystal's structure and ground state.", "Without a U, r²SCAN can turn an insulating oxide or halide with moments into a metal.", "r²SCAN can give a metal moments that are too large, or that the real one lacks, and can choose the wrong order."], "caution": "The crystal's structure or ground state is in some doubt; see the notes after the results.", "structure": {"cell": {"a": 7.604}, "sites": [["Ag", "6b", 0, 0.5, 0.5], ["Sr", "2a", 0, 0, 0], ["Rh", "8c", 0.25, 0.25, 0.25], ["O", "24g", 0, 0.1779, 0.3001]], "relaxed_in": "r²SCAN", "starting_structure": "a calculated one from the Open Quantum Materials Database"}, "ground_state": {"method": "r²SCAN", "program": "dft", "energy_above_hull_meV_per_atom": 19, "magnetic_order": "ferromagnetic", "kind_of_order_is_decided_in_this_method": false}, "notes_on_the_results": {"notes": ["No orbital moments are given, since in r²SCAN the moments shrink to 0.09 μB or less, from 0.11 in the ground state. By its cubic symmetry the crystal has no anisotropy of second order.", "The remaining notes are on the crystal's structure and ground state.", "The magnetic order is undecided, since the lowest states are too close to rank with confidence."]}, "run_times": {"this_calculation": ["r²SCAN single point with force-theorem magnetic anisotropy (20 atoms, 6×6×6 k-mesh, spin-polarised): 38 s on 16 vCPUs (Intel Xeon)."]}}